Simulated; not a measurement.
{"series": "CH3C(CH2)C(CH3)CH3*, on the clean faces of conductors", "what_changes": "the face", "about": "These values are gathered from the members' own records, and the series may have further members that aren't given here. A pair of members is compared in the methods that have both. The methods disagree on it if two put it in opposite orders, each by more than any stated margin, and it's otherwise too close to tell if one is within that margin. Signs are counted likewise. A percentage is null where the mean size is within the margin. Agreement between methods doesn't show that they're right.", "quantities": [{"quantity": "the energy of 6 CH4(g) → CH3C(CH2)C(CH3)CH3* + 6.5 H2(g), in eV", "methods_and_checks": ["Plane-wave PAW DFT. rev-vdW-DF2 made the structures and vibrations, from starts that learned potentials proposed, and r²SCAN+rVV10, optB88-vdW and RPBE are single points on those structures. optB88-vdW is close kin to rev-vdW-DF2, so their agreement shows little, and RPBE has no dispersion, so it binds large fragments too weakly. A star marks what is adsorbed. Each fragment is alone in its cell on a clean face, where a film that grows is crowded and rough. Energies are electronic, with no zero-point energy unless they say so. Against 9 binding energies of H, O and small molecules on Ru, Rh and Ir, derived from measurements, the mean absolute error was 0.33 eV (29% of the mean size) in rev-vdW-DF2, 0.49 (43%) in r²SCAN+rVV10, 0.33 (29%) in optB88-vdW and 0.29 (25%) in RPBE. In rev-vdW-DF2, all of them were too strong. RPBE's error is mostly that of NH₃ and two alkanes, which it binds too weakly or not at all. In rev-vdW-DF2, 7 differences between them of over 0.2 eV (0.61 on average) were 25% off, and 100% had the right sign. So rev-vdW-DF2 missed our pass mark (0.2 eV and 25%, with differences under 50% off and 85% right in sign). Trends between faces are barely tested. No measured case had a halogen, a precursor or a large ligand, or was on Mo or a compound."], "members": [{"member": "CsCl-type RuSi(110)", "rev-vdW-DF2": 4.11, "r²SCAN+rVV10": 4.66, "optB88-vdW": 4.1, "RPBE": 6.41}, {"member": "Ru(0001)", "rev-vdW-DF2": 3.28, "r²SCAN+rVV10": 3.52, "optB88-vdW": 3.34, "RPBE": 5.91}, {"member": "Ru(10-11)", "rev-vdW-DF2": 3.08, "r²SCAN+rVV10": 3.33, "optB88-vdW": 3.14, "RPBE": 5.52}, {"member": "Ru(10-15)", "rev-vdW-DF2": 2.6, "r²SCAN+rVV10": 2.81, "optB88-vdW": 2.65, "RPBE": 4.91}, {"member": "RuAl(100)", "rev-vdW-DF2": 3.68, "r²SCAN+rVV10": 4.33, "optB88-vdW": 3.57, "RPBE": 5.54}, {"member": "RuAl(110)", "rev-vdW-DF2": 3.38, "r²SCAN+rVV10": 3.76, "optB88-vdW": 3.45, "RPBE": 5.64}], "agreement": {"margin": 0.05, "all methods but RPBE": {"on_each_member's_sign": {"agree": 6, "disagree": 0}, "on_each_pair's_order": {"agree": 15, "disagree": 0}}, "all methods": {"on_each_member's_sign": {"agree": 6, "disagree": 0}, "on_each_pair's_order": {"agree": 11, "disagree": 3, "too_close_to_tell": 1}}, "r²SCAN+rVV10 against rev-vdW-DF2": {"on_each_member's_sign": {"agree": 6, "disagree": 0}, "on_each_pair's_order": {"agree": 15, "disagree": 0}, "mean_difference": 0.38, "mean_absolute_difference_as_percent_of_the_mean_size": 11.3, "mean_absolute_difference_in_changes_between_members_as_percent_of_their_mean_size": 34.5}, "optB88-vdW against rev-vdW-DF2": {"on_each_member's_sign": {"agree": 6, "disagree": 0}, "on_each_pair's_order": {"agree": 15, "disagree": 0}, "mean_difference": 0.02, "mean_absolute_difference_as_percent_of_the_mean_size": 1.8, "mean_absolute_difference_in_changes_between_members_as_percent_of_their_mean_size": 11.9}, "RPBE against rev-vdW-DF2": {"on_each_member's_sign": {"agree": 6, "disagree": 0}, "on_each_pair's_order": {"agree": 11, "disagree": 3, "too_close_to_tell": 1}, "mean_difference": 2.3, "mean_absolute_difference_as_percent_of_the_mean_size": 68.6, "mean_absolute_difference_in_changes_between_members_as_percent_of_their_mean_size": 46.6}}}]}